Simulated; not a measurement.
{"formula": "C28H36N2", "space_group": "P-1", "property": "Bader charges", "method": {"name": "r²SCAN+rVV10, with Bader's analysis of the density", "program": "our DFT code", "known_error": "In our tests on over 100 crystals, our DFT code's and VASP's mean charges of an element differed by 0.01 e in the median, and by about 0.3 e at most, in perchlorates, where our DFT code's match a calculation with all the electrons."}, "notes": ["Sites are numbered by element in the order of the structure's list, and are given only where an element's atoms differ by 0.05 e or more.", "A Bader charge is not an oxidation state: in a salt it's usually smaller, and in an alloy it also counts how the atoms share the space.", "Our own script averages the atoms' charges, and gives any maximum of the density on a bond between two like atoms of a non-metal or metalloid to those atoms.", "The remaining notes are on the crystal's structure and ground state.", "In a crystal of molecules, the gap in r²SCAN+rVV10 was typically 35 to 45% narrower than by G₀W₀ in our tests."], "structure": {"cell": {"a": 6.007, "b": 9.71, "c": 10.498, "alpha": 74.07, "beta": 78.51, "gamma": 78.48}, "sites": [["C", "2i", 0.0084, 0.1348, 0.326], ["C", "2i", 0.0484, 0.8149, 0.9057], ["C", "2i", 0.0543, 0.8221, 0.4413], ["C", "2i", 0.0693, 0.9242, 0.5263], ["C", "2i", 0.0537, 0.3335, 0.8131], ["C", "2i", 0.1226, 0.8655, 0.7693], ["C", "2i", 0.1586, 0.2401, 0.0475], ["C", "2i", 0.165, 0.6655, 0.4943], ["C", "2i", 0.2159, 0.189, 0.28], ["C", "2i", 0.248, 0.289, 0.8981], ["C", "2i", 0.2885, 0.241, 0.144], ["C", "2i", 0.3762, 0.4188, 0.8679], ["C", "2i", 0.4014, 0.6571, 0.511], ["C", "2i", 0.413, 0.1606, 0.8558], ["H", "2i", -0.0383, 0.244, 0.8226], ["H", "2i", 0.07, 0.576, 0.1599], ["H", "2i", 0.0702, 0.6169, 0.5913], ["H", "2i", 0.1249, 0.1808, 0.563], ["H", "2i", 0.1557, 0.8186, 0.976], ["H", "2i", 0.1357, 0.8634, 0.3388], ["H", "2i", 0.128, 0.367, 0.7077], ["H", "2i", 0.1636, 0.5983, 0.4264], ["H", "2i", 0.2497, 0.9392, 0.5135], ["H", "2i", 0.2627, 0.5119, 0.8971], ["H", "2i", 0.2853, 0.9067, 0.7367], ["H", "2i", 0.3207, 0.1944, 0.3511], ["H", "2i", 0.326, 0.0661, 0.8779], ["H", "2i", 0.4379, 0.4512, 0.7604], ["H", "2i", 0.4497, 0.2835, 0.1137], ["H", "2i", 0.4384, 0.8711, 0.0912], ["H", "2i", 0.5259, 0.3942, 0.9191], ["H", "2i", 0.4739, 0.1893, 0.748], ["N", "2i", 0.4102, 0.3459, 0.4777]], "relaxed_in": "r²SCAN+rVV10", "starting_structure": "a measured one from the Crystallography Open Database"}, "values": {"mean_charges_e": {"C": 0.06, "H": 0.03, "N": -1.34}, "charges_of_unlike_sites_e": {"C1": -0.03, "C2": -0.06, "C3": 0.02, "C4": 0.05, "C5": -0.03, "C6": -0.05, "C7": -0.02, "C8": 0.1, "C9": -0.06, "C10": 0.1, "C11": -0.05, "C12": -0.02, "C13": 0.94, "C14": -0.02, "H1": 0.0, "H2": 0.01, "H3": 0.09, "H4": 0.05, "H5": 0.03, "H6": 0.02, "H7": 0.01, "H8": 0.09, "H9": 0.0, "H10": 0.01, "H11": 0.04, "H12": 0.06, "H13": 0.01, "H14": 0.01, "H15": 0.04, "H16": 0.0, "H17": 0.0, "H18": 0.0}, "mean_basin_volumes_Å3": {"C": 9.6, "H": 6.9, "N": 21.4}}, "ground_state": {"method": "r²SCAN+rVV10", "program": "our DFT code", "energy_above_hull_meV_per_atom": 117, "magnetic_order": "none"}, "notes_on_the_results": {"notes": ["The remaining notes are on the crystal's structure and ground state.", "Its volume ends 7% smaller than in the measured structure from which it began. The calculation leaves out thermal and zero-point expansion."]}, "run_times": {"this_property": ["Our DFT code, r²SCAN+rVV10 single point with Bader charges (66 atoms, 72 k-points): 33 s on 16 vCPUs (AMD EPYC)."]}}